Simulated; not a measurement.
{"formula": "FeWO3F2", "space_group": "Cmcm", "property": "magnetic ground state among collinear orders", "method": {"name": "r²SCAN+U (U = 2.5 eV on Fe and 3 eV on W)", "program": "dft", "known_error": "On oxides and halides with a U in our tests, it told rightly whether a magnet has a net moment or is an antiferromagnet in 158 of 184, missed measured ordered moments by 0.3 μB on average, and gave an order to 10 of 11 that really have none. Its competing phases and elements may have used one too. Put on one zero, their energies agreed within 0.13 meV per atom in nine of ten, but about one magnetic run in fifty ended in another state."}, "notes": ["The moments are spins alone, and a site's is that within a sphere whose radius is about 0.4 of its atom's shortest bond.", "The values with spin–orbit coupling rest on a further run, with no atom moved and the spins started along c. All the others leave it out.", "In our tests on oxides, the gap in r²SCAN with a U missed measured ones by 0.5 eV on average, and was about as often too wide as too narrow."], "caution": "Some of these results are doubtful; see the notes after them.", "values": {"magnetic_order": "antiferromagnetic", "kind_of_order_is_decided_in_this_method": true, "net_moment_μB_per_formula_unit": 0.0, "site_moments_μB": {"Fe": [3.4, -3.4]}, "with_spin_orbit": {"sizes_of_spin_moments_μB": {"Fe": 3.4}}, "without_it_on_the_same_k_points": {"sizes_of_spin_moments_μB": {"Fe": 3.4}}, "list_of_orders": [{"order": "the ground state's order (spins opposed in all of the Fe–Fe pairs at 3.66 Å, all at 4.86 Å and half at 5.42 Å)", "energy_meV_per_magnetic_atom": -4.1}, {"order": "spins opposed in all of the Fe–Fe pairs at 3.66 Å, half at 4.86 Å and half at 5.42 Å", "energy_meV_per_magnetic_atom": -3.1}, {"order": "spins opposed in none of the Fe–Fe pairs at 3.66 Å, all at 4.86 Å and none at 5.42 Å", "energy_meV_per_magnetic_atom": -2.4}, {"order": "spins opposed in none of the Fe–Fe pairs at 3.66 Å, all at 4.86 Å and all at 5.42 Å", "energy_meV_per_magnetic_atom": -2.1}, {"order": "parallel spins", "energy_meV_per_magnetic_atom": 0}]}, "structure": {"cell": {"a": 3.66, "b": 10.202, "c": 9.723}, "sites": [["Fe", "4a", 0, 0, 0], ["W", "4c", 0, 0.2713, 0.25], ["O", "4c", 0, 0.8149, 0.25], ["O", "8f", 0, 0.1616, 0.111], ["F", "8f", 0, 0.431, 0.1103]], "relaxed_in": "r²SCAN+U (U = 2.5 eV on Fe and 3 eV on W)", "starting_structure": "a calculated one from the Open Quantum Materials Database"}, "ground_state": {"method": "r²SCAN+U", "program": "dft", "energy_above_hull_meV_per_atom": 6}, "notes_on_the_results": {"notes": ["By their coarse meshes of k-points, the list's energies can be several meV off.", "The crystal's relaxation began in space group P2_1/m with 14 atoms in the primitive cell, and ended within 0.03 Å of the higher symmetry of space group Cmcm.", "Spins are opposed in all of the Fe–Fe pairs at 3.66 Å and in all at 4.86 Å.", "This is the lowest state found from ten collinear starts. The list's distances and energies, per Fe, are from rougher runs with fewer k-points, on the structure relaxed from parallel spins. With the two compared states relaxed and with the full k-points, this state lies 4.1 meV per Fe below parallel spins. The list leaves out further states, from −2.1 up.", "The electrons with a U may settle in several states, and this is the lowest that a search found in this cell."]}}